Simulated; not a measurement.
{"material": "amorphous B₇₆N₂₄ at 2.393 g/cm³", "nominal_atomic_percent": {"B": 76.0, "N": 24.0}, "how_its_cells_were_made": "Learned potentials (NEPs) cooled 6 melts of about 100 atoms (starting temperature 3200 to 3600 K) at 7 to 29 K/ps, at the stated density. Of several coolings of each, the amorphous one of lowest energy was annealed by the learned potential PET-MAD. The amorphous ones were 5 from NEP89. VASP, in r²SCAN+rVV10 without spin, then relaxed each glass's atoms at 0 K. Springs hindered gas molecules from forming while it was hot. The density is an input. So fast a quench leaves far more dangling bonds than a real film has, and the composition may really crystallise or unmix.", "remarks": ["Some of these results are doubtful; see the notes after them."], "cell": "Number 1 of 4. One cell's values scatter about the glass's.", "atoms_in_the_cell": {"B": 76, "N": 24}, "structure": {"method": "A learned potential's quench, last relaxed in r²SCAN+rVV10 by our DFT code.", "cubic_cell_side_angstrom": 9.296, "positions_angstrom": {"B": [[7.37, 5.18, 5.39], [4.01, 0.48, 3.82], [8.46, 0.85, 5.73], [1.8, 4.7, 6.04], [2.03, 1.15, 3.82], [1.97, 5.15, 4.24], [2.44, 4.32, 1.06], [5.0, 3.61, 1.61], [0.76, 0.64, 6.14], [3.09, 9.06, 5.58], [5.63, 2.3, 5.71], [5.85, 6.08, 8.66], [5.19, 4.0, 6.1], [0.01, 4.93, 1.09], [3.35, 2.02, 7.57], [0.55, 8.22, 7.53], [0.66, 6.17, 6.45], [0.69, 3.37, 6.05], [6.87, 5.51, 1.25], [4.99, 1.51, 7.23], [8.26, 1.59, 3.95], [3.24, 1.84, 1.32], [3.58, 5.95, 3.84], [7.38, 0.15, 4.24], [4.7, 2.7, 8.52], [7.39, 2.31, 6.35], [3.37, 7.32, 2.86], [8.48, 6.62, 5.33], [6.97, 6.62, 7.61], [5.01, 6.2, 4.91], [8.24, 5.8, 6.82], [8.74, 7.38, 1.12], [8.72, 2.43, 5.33], [7.81, 8.48, 5.68], [1.15, 8.46, 3.93], [6.69, 8.21, 7.02], [0.7, 3.12, 7.83], [0.56, 6.8, 4.37], [5.7, 1.2, 0.87], [2.12, 2.56, 8.6], [3.62, 4.78, 6.88], [5.54, 3.49, 4.31], [8.26, 3.93, 6.0], [2.22, 3.2, 6.96], [5.3, 7.19, 7.34], [5.3, 9.05, 7.12], [4.01, 6.49, 6.63], [0.63, 2.46, 1.41], [6.22, 8.03, 1.19], [3.15, 5.81, 5.45], [3.86, 8.74, 1.25], [5.07, 4.25, 7.83], [0.45, 1.6, 3.07], [6.04, 8.62, 5.34], [1.73, 2.69, 3.24], [8.46, 7.74, 4.03], [3.48, 4.49, 2.97], [3.7, 0.37, 7.08], [7.32, 8.31, 2.86], [7.49, 3.11, 1.23], [2.2, 6.99, 4.13], [4.19, 6.06, 0.72], [1.81, 6.77, 1.01], [0.55, 1.48, 8.5], [8.1, 0.65, 0.97], [6.08, 2.89, 7.29], [3.58, 1.94, 3.07], [2.67, 7.46, 6.02], [4.76, 0.59, 5.5], [2.46, 0.7, 8.39], [5.65, 8.11, 3.3], [6.92, 2.46, 4.49], [1.28, 9.27, 1.28], [4.25, 5.8, 8.27], [8.26, 7.69, 7.3], [0.19, 4.59, 7.18]], "N": [[8.9, 3.53, 1.21], [0.83, 7.81, 1.0], [4.48, 3.32, 3.2], [7.1, 1.66, 1.02], [1.43, 7.32, 6.9], [4.15, 8.6, 2.89], [0.24, 1.06, 0.66], [1.23, 0.22, 2.83], [1.43, 5.36, 0.93], [2.03, 4.06, 3.26], [6.45, 4.12, 1.41], [5.82, 6.52, 0.91], [3.85, 4.69, 1.38], [5.29, 9.1, 0.8], [2.13, 2.87, 0.81], [1.04, 0.36, 7.64], [5.89, 4.94, 5.06], [3.26, 7.17, 1.29], [8.28, 5.97, 1.17], [5.61, 7.45, 4.56], [1.75, 0.31, 5.09], [2.73, 0.39, 0.7], [4.68, 2.31, 0.75], [7.72, 8.5, 1.28]]}}, "density": {"method": "It's an input.", "g_per_cm3": 2.39}, "pressure": {"method": "The static pressure at that density, in r²SCAN+rVV10 by our DFT code.", "known_error": "It was within 1.5 GPa of VASP's in 19 films. It depends on the quench, and isn't a prediction of a deposited film's stress.", "gpa": -7.8}, "thermal_conductivity": {"method": "Calculated by the harmonic theory of Allen and Feldman, in r²SCAN+rVV10 without spin, by our plane-wave PAW DFT code. That relaxed the cell's atoms again at its volume, to 0.003 eV/Å, and found its force constants by perturbation theory, at 500 eV and the k-point (¼, ¼, ¼). They were interpolated to 4×4×4 wavevectors. The long-ranged forces of the Born charges are left out in this cell, and the levels there are smeared by 0.05 eV. A mode's diffusivity sums its couplings to the others by the heat flux, and we gave that sum's delta function a Gaussian's standard deviation of 2.1 meV, which is four spacings of the lower half of the modes. The modes have Bose–Einstein statistics, and the structure is frozen at every temperature. Anharmonicity, the long free paths of sound waves, any electrons' heat and a film's interfaces are left out.", "known_error": "It failed its check, and can read far too low. For 17 films of silicon nitride, silicon and carbon at room temperature, it gave a median 0.7 of the measured value, and 0.4 to 1.0 for eight in ten. It told them apart no better than one constant does. Hydrogenated silicon came out at a third of the measured value, and a bulk diamond-like carbon at under a tenth. Three carbon films read 0.8 to 1.5 at room temperature, and 0.4 to 0.9 at 100 K.", "cautions": ["Some of these results are doubtful; see the notes after them."], "at_300_k_w_per_m_k": 1.86, "along_x_y_and_z_at_300_k_w_per_m_k": [2.17, 2.32, 1.08], "by_temperature_w_per_m_k": {"100 K": 0.5, "150 K": 0.906, "200 K": 1.28, "250 K": 1.6, "300 K": 1.86, "400 K": 2.22, "500 K": 2.45, "600 K": 2.59}, "notes_on_the_results": {"cautions": ["In this cell, halving or doubling the Gaussian changes the value at 300 K by 11%.", "In this cell, halving or doubling the Gaussian changes the value at 100 K by 31%.", "Its response to a field was very uneven, or off by over 10% by the program's estimate, so it was run again without the field."]}}, "notes_on_the_results": {"remarks": ["1 of the 6 melts ended with crystallites or stacked layers, and is left out.", "One melt gave no relaxation. The relaxation stalled."]}, "run_times": ["r²SCAN+rVV10 relaxation, perturbation theory with a field and Allen–Feldman sums in our DFT code (100 atoms): 362 s on 16 vCPUs (AMD EPYC).", "r²SCAN+rVV10 relaxation, perturbation theory and Allen–Feldman sums in our DFT code (100 atoms): 310 s on 16 vCPUs (AMD EPYC)."]}